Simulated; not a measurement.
{"formula": "La2Co2O3Se2", "space_group": "I4/mmm", "property": "a calculation that gave no result", "of": {"calculation": "the phonons' Boltzmann equation", "settings": {"functional": "r2SCAN", "temperature": 300, "grain": 100}}, "method": {"name": "the phonons' Boltzmann equation, for the crystal as relaxed in r²SCAN", "program": "dft"}, "notes": ["The remaining notes are on the crystal's structure and ground state.", "r²SCAN can choose the wrong magnetic order, or give one to a crystal that really has none.", "r²SCAN puts the magnetic metals Cr, Fe and Co too low in energy beside many of their compounds, so this crystal's energy above the hull may be too high."], "caution": "Some of these results are doubtful; see the notes after them.", "structure": {"cell": {"a": 4.062, "c": 18.537}, "sites": [["La", "4e", 0, 0, 0.1834], ["Co", "4c", 0, 0.5, 0], ["O", "2a", 0, 0, 0], ["O", "4d", 0, 0.5, 0.25], ["Se", "4e", 0, 0, 0.4063]], "relaxed_in": "r²SCAN", "starting_structure": "a measured one from the Crystallography Open Database"}, "ground_state": {"method": "r²SCAN", "program": "dft", "energy_above_hull_meV_per_atom": 33, "magnetic_order": "antiferromagnetic"}, "notes_on_the_results": {"notes": ["The conductivity isn't settled, since the fitted force constants miss the cubic forces by 39.9%, where the limit is 25%. That is a failure of the fit, which in a magnet or a metal can come of the electrons changing their state as the atoms move.", "The remaining notes are on the crystal's structure and ground state.", "In its magnetic order, a distortion shifts atoms by up to 0.02 Å, which is averaged out in the structure that is given.", "Without a U, the gap in r²SCAN of a compound with moments on an open d shell can be several times too narrow."]}, "run_times": {"this_calculation": ["Drawing of randomly displaced supercells: 2 s on 4 vCPUs (Intel Xeon).", "r²SCAN single point, 24 runs (spin-polarised): from 3.4 min (108 atoms, 4 k-points) to 25 min (180 atoms, 4 k-points) on 16 vCPUs (AMD EPYC), summing to 4.2 h.", "r²SCAN single point, 2 runs (180 atoms, 2×2×2 k-mesh, spin-polarised): 13 to 15 min each on 32 vCPUs (AMD EPYC).", "PBEsol+U single point, 2 runs (36 atoms, 18 k-points, spin-polarised): 31 to 40 s each on 4 vCPUs (AMD EPYC).", "PBEsol+U single point (36 atoms, 75 k-points, spin-polarised): 40 s on 16 vCPUs (AMD EPYC).", "PBEsol+U search for the lowest filling of the orbitals (36 atoms, 9 k-points, spin-polarised, light settings): 6.0 min on 16 vCPUs (AMD EPYC).", "PBEsol+U relaxation (36 atoms, 18 k-points, spin-polarised, 5 steps): 31 s on 16 vCPUs (AMD EPYC).", "PBEsol+U single point with band energies, 3 runs (36 atoms, 75 k-points, spin-polarised): from 40 s (bands at 10 k-points) to 1.9 min (bands at 61 k-points) on 16 vCPUs (AMD EPYC), summing to 3.8 min.", "PBEsol+U DFPT permittivity and Born charges with their ground state (36 atoms, 32 k-points, 128-point k-mesh for the field's response in a reduced basis, spin-polarised): 15 min on 32 vCPUs (AMD EPYC).", "phono3py, harmonic phonons, after a fit of force constants to given forces (9 atoms, 1,014 q-points): 22 s on 16 vCPUs (AMD EPYC).", "Together these used 93 vCPU-hours."]}}